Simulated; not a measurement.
{"formula": "TiB", "space_group": "Pnma", "property": "electron–phonon coupling and superconductivity", "method": {"name": "Harmonic phonons and their coupling to the electrons by linear response in r²SCAN, without spin–orbit coupling, and then the isotropic Eliashberg equations, with an assumed μ* of 0.13, the conventional value (arXiv:cond-mat/9604124), which we take at the phonons' root mean square energy", "program": "dft", "known_error": "In our tests on 39 superconductors it gave 0.3 to 5.5 times the measured transition temperature, and typically 1.3 times, on 20 its λ was typically 1.5 times the value inferred from experiment, and a few metals that hardly superconduct, or don't, got transitions of up to 12 K."}, "notes": ["The mesh of phonons stands for a supercell 12 Å wide. The electrons' smearing of 0.4 eV, with which the phonons were calculated, can hide a weak charge-density wave. For the sums over the Fermi surface, the phonons and their coupling were interpolated onto a much denser mesh.", "A transition temperature of zero means that none was found down to 0.1 K."], "caution": "Some of these results are doubtful; see the notes after them.", "values": {"electron_phonon_coupling_lambda": 0.29, "lambda_by_the_element_that_moves": {"Ti": 0.22, "B": 0.07}, "three_lowest_branches_share_of_lambda_percent": 24, "most_strongly_coupled_share_of_the_zone_that_gives_half_of_lambda_percent": 37, "superconducting_temperature_K": 0.0, "superconducting_temperature_at_other_mu_star_K": {"0.10": 0.16, "0.16": 0}, "superconducting_temperature_anisotropic_K": 0.0, "sommerfeld_coefficient_with_phonon_enhancement_mJ_per_K2_per_mol_of_formula_units": 2.8, "states_of_both_spins_at_fermi_level_per_eV_per_atom": 0.45, "plasma_energy_eV": 4.5, "root_mean_square_fermi_speed_1e6_m_per_s": 0.42, "coupling_weighted_logarithmic_mean_phonon_energy_meV": 39, "coupling_weighted_root_mean_square_phonon_energy_meV": 46, "lambda_times_mean_square_phonon_energy_meV2": 610, "phonon_energy_below_which_half_of_lambda_lies_meV": 35, "highest_phonon_energy_meV": 96}, "measured": ["Measured: Sommerfeld coefficient 1.48 mJ/(K²·mol of atoms)."], "structure": {"cell": {"a": 6.102, "b": 3.048, "c": 4.557}, "sites": [["Ti", "4c", 0.1776, 0.25, 0.1225], ["B", "4c", 0.0301, 0.25, 0.5995]], "relaxed_in": "r²SCAN", "starting_structure": "a measured one from the Crystallography Open Database"}, "ground_state": {"method": "r²SCAN", "program": "dft", "energy_above_hull_meV_per_atom": 0, "magnetic_order": "none"}, "notes_on_the_results": {"notes": ["With an eighth of the points on the mesh for the Fermi surface, λ comes out 3% lower. The full mesh's density of states is within 3% of the converged one. The phonons' own mesh wasn't refined. At q = (0.5, 0, 0), q = (0.5, 0, 0.5), q = (0.5, 0.5, 0) and q = (0.5, 0.5, 0.5) in the reciprocal axes of the cell that is given, where a distortion would double the primitive cell, the phonons are merely interpolated, so an instability there could be missed."]}, "run_times": {"this_property": ["r²SCAN single point, 2 runs (8 atoms): 5 s (108 k-points) and 11 s (1,008 k-points) on 4 vCPUs (AMD EPYC).", "r²SCAN relaxation (8 atoms, 432 k-points, 3 steps): 7 s on 16 vCPUs (AMD EPYC).", "r²SCAN DFPT electron–phonon coupling with its ground state, Boltzmann resistivity and Eliashberg equations (8 atoms, 432 k-points, 16-point q-mesh, 8,192-point fine k- and q-mesh): 19 min on 60 vCPUs (AMD EPYC).", "Together these used 19 vCPU-hours."]}}